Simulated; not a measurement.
{"formula": "La2Y3Ni2", "space_group": "C2/m", "property": "orbital make-up of the electronic states", "method": {"name": "r²SCAN, with Löwdin's projections of the states", "program": "our DFT code", "known_error": "In our tests on 61 crystals, our DFT code and VASP agreed within 0.05 eV on a centre and 1 point on a share nine times in ten, but another choice of orbitals often changes a share by 10 to 60% of itself, and typically moves a centre by 0.1 eV, or by 0.3 for an early metal's d and 0.7 for a metal's p."}, "notes": ["Our DFT code projects the states on free atoms' orbitals, made orthogonal by Löwdin's method, and our own script averages over energy, so counts and shares are approximate.", "A shell's centre is the mean energy of the middle 80% of its filled states, over all its element's atoms, and its marks are the means around their 10% and 90% points. Its count includes its share of the bonds, so a formally empty shell has one too.", "Energies are from the Fermi level, and states are counted down to −12 eV, or −17 for La 5d and Y 4d. A shell may have gaps between its marks, so its centre is a mean and needn't be a level. Weight in a distant band can pull a mark far out, and the centre too.", "Densities of states are of both spins, and are converged to about 5%, except beside narrow peaks and in dips. Those at the Fermi level are averaged over about 0.1 eV, so beside a steep edge they take in its tail.", "The rest of the states lies in shells that aren't named, such as most elements' outer s, or in no orbital, as between the atoms. Most metals' empty p shells aren't projected on, so their neighbours' counts and shares take in part of that weight.", "The d shells of La and Y are wide enough to take in part of the neighbours' states, so their weight in the filled states and at the Fermi level can be too high.", "The f shell of La is empty in the free atom, so its count is mixed in from other states, and its weight in the filled states and at the Fermi level depends much on the projection."], "caution": "The crystal's structure or ground state is in some doubt; see the notes after the results.", "values": {"filled_shells": {"La 5d": {"electrons_per_atom": 2.5, "centre_eV": -1.36, "lower_mark_eV": -2.9, "upper_mark_eV": -0.2}, "La 4f": {"electrons_per_atom": 0.1, "centre_eV": -1.16, "lower_mark_eV": -2.4, "upper_mark_eV": -0.1}, "Y 4d": {"electrons_per_atom": 2.0, "centre_eV": -1.46, "lower_mark_eV": -2.9, "upper_mark_eV": -0.2}, "Ni 3d": {"electrons_per_atom": 8.8, "centre_eV": -2.06, "lower_mark_eV": -2.5, "upper_mark_eV": -1.5}}, "states_at_the_fermi_level_per_eV_per_atom": 0.93, "mean_states_per_eV_per_atom_in_ranges_from_the_fermi_level": {"−1.5 to 0 eV": 0.88, "−0.3 to 0 eV": 1.02, "0 to 0.3 eV": 0.97, "0 to 1.5 eV": 1.23}, "shares_at_the_fermi_level_percent": {"Y 4d": 40, "La 5d": 32, "Ni 3d": 8, "La 4f": 4, "the rest": 17}, "states_at_the_fermi_level_per_eV_per_atom_of_its_element": {"La 5d": 1.03, "La 4f": 0.12, "Y 4d": 0.86, "Ni 3d": 0.27}}, "structure": {"cell": {"a": 12.526, "b": 3.647, "c": 9.244, "beta": 115.44}, "sites": [["La", "4i", 0.328, 0, 0.1944], ["Y", "2a", 0, 0, 0], ["Y", "4i", 0.1174, 0, 0.4235], ["Ni", "4i", 0.3298, 0, 0.7605]], "relaxed_in": "r²SCAN", "starting_structure": "a calculated one from the Alexandria database"}, "ground_state": {"method": "r²SCAN", "program": "our DFT code", "energy_above_hull_meV_per_atom": 30, "magnetic_order": "ferromagnetic"}, "notes_on_the_results": {"notes": ["Within 1.5 eV of the Fermi level the density of states, per eV and atom and averaged over about 0.1 eV, is highest (1.55) at +1.40 eV. Within 1.5 eV of the Fermi level it is lowest (0.66) at −1.15 eV.", "The remaining notes are on the crystal's structure and ground state.", "DFT often gives a metal weak moments that the real one lacks, so this one's may not be real."]}, "run_times": {"this_property": ["Our DFT code, r²SCAN single point with density of states, 2 runs (7 atoms, 11×11×11 k-mesh, 20×20×20 k-mesh for the density of states, spin-polarised): 5.3 to 7.3 min each on 16 vCPUs (AMD EPYC)."]}}